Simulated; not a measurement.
{"formula": "CuTa2O6", "space_group": "Pmmm", "property": "dielectric response", "method": {"name": "r²SCAN finite displacements for the vibrations and the Born charges, by forces and Berry phases, and HSE06 perturbation theory for the electronic permittivity, at 0 K, in its magnetic order", "program": "dft", "known_error": "In our tests of this method on magnetic insulators in which HSE06 gave a value, most of them with a U, the electronic permittivity was typically 5% from the measured one (12 crystals, whose mean errors reached 10%), and the static one typically 7% (15, many measured at room temperature, whose mean errors reached 21%)."}, "notes": ["Perturbation theory here doesn't take r²SCAN with spin, so the electronic permittivity is HSE06's, on the same structure.", "The indices and the reflectance, at normal incidence, hold well below the gap and above the vibrations, and the polarisability is by Clausius and Mossotti's relation. A single permittivity is a mean over directions, and the single index and the reflectance follow from the mean electronic permittivity. The principal indices are listed lowest first, and the birefringence is their spread.", "Tensors have x along a and y in the plane of a and b, and a Born tensor is that of the atom at its site's listed position, with a row for each direction of the field. An element's sites are numbered in the structure's order.", "The listed frequencies are harmonic, at Γ and transverse, with each degenerate set given once. Stability away from Γ wasn't calculated.", "The values leave out spin–orbit coupling.", "The remaining notes are on the crystal's structure and ground state.", "r²SCAN can choose the wrong magnetic order, or give one to a crystal that really has none."], "caution": "Some of these results are doubtful; see the notes after them.", "values": {"static_permittivity": 66.4, "electronic_permittivity": 4.9, "ionic_permittivity": 61.5, "refractive_index": 2.21, "principal_refractive_indices": [2.128, 2.246, 2.265], "birefringence": 0.136, "reflectance_below_the_gap": 0.143, "electronic_polarisability_Å3_per_formula_unit": 14.3, "static_permittivity_tensor": [[66.2, 0, 0], [0, 72.4, 0], [0, 0, 60.8]], "electronic_permittivity_tensor": [[5.05, 0, 0], [0, 5.13, 0], [0, 0, 4.53]], "born_charges_e": [{"site": "Cu1", "mean": 2.01, "tensor": [[1.57, 0, 0], [0, 2.26, 0], [0, 0, 2.21]]}, {"site": "Cu2", "mean": 1.84, "tensor": [[2.19, 0, 0], [0, 1.35, 0], [0, 0, 1.97]]}, {"site": "Cu3", "mean": 2.14, "tensor": [[2.61, 0, 0], [0, 2.45, 0], [0, 0, 1.36]]}, {"site": "Cu4", "mean": 1.78, "tensor": [[1.97, 0, 0], [0, 2.46, 0], [0, 0, 0.9]]}, {"site": "Ta", "mean": 7.89, "tensor": [[8.17, 0.91, 0.06], [-0.42, 8.3, 0.31], [-0.94, -0.61, 7.2]]}, {"site": "O1", "mean": -3.04, "tensor": [[-5.48, 0, 0], [0, -1.84, -0.63], [0, -0.34, -1.79]]}, {"site": "O2", "mean": -2.94, "tensor": [[-6.11, 0, 0], [0, -1.32, -0.03], [0, 0.1, -1.4]]}, {"site": "O3", "mean": -2.89, "tensor": [[-1.88, 0, 0.38], [0, -5.09, 0], [0.59, 0, -1.71]]}, {"site": "O4", "mean": -3.11, "tensor": [[-1.34, 0, 0.1], [0, -6.75, 0], [0.21, 0, -1.24]]}, {"site": "O5", "mean": -2.69, "tensor": [[-1.71, -0.6, 0], [-0.4, -1.92, 0], [0, 0, -4.44]]}, {"site": "O6", "mean": -3.04, "tensor": [[-1.9, -0.89, 0], [-0.64, -1.79, 0], [0, 0, -5.43]]}], "infrared_active_frequencies_cm-1": [104, 105, 105, 134, 137, 139, 141, 145, 151, 156, 199, 201, 213, 214, 216, 225, 232, 245, 247, 258, 266, 268, 289, 291, 292, 320, 323, 350, 353, 361, 394, 396, 398, 406, 429, 438, 450, 472, 475, 510, 519, 519, 543, 544, 549, 787, 862, 864], "permittivity_that_each_adds": [14.6, 11.4, 13.1, 0.31, 0.01, 0.81, 1.0, 2.65, 0.44, 0.06, 0.63, 0.04, 1.67, 1.6, 0.26, 0.19, 1.07, 0.05, 1.38, 1.23, 0.03, 0.75, 0.7, 0.44, 0.7, 0.01, 1.03, 0.19, 0.22, 0.1, 0.11, 0.36, 0.16, 0.01, 0.66, 0.68, 0.87, 0.17, 0.08, 0.01, 0.14, 0.02, 0.54, 0.46, 0.42, 0.0, 0.07, 0.1], "other_optical_frequencies_cm-1": [24, 27, 36, 49, 55, 61, 69, 70, 72, 154, 161, 170, 179, 186, 193, 193, 204, 217, 248, 271, 280, 283, 285, 316, 328, 331, 332, 335, 395, 397, 402, 408, 424, 432, 437, 450, 472, 477, 487, 495, 515, 520, 528, 531, 537, 545, 568, 576, 614, 624, 629, 639, 646, 874, 875, 911, 923], "highest_polar_longitudinal_frequency_cm-1": 941}, "structure": {"cell": {"a": 7.483, "b": 7.516, "c": 7.552}, "sites": [["Cu", "1a", 0, 0, 0], ["Cu", "1b", 0.5, 0, 0], ["Cu", "1c", 0, 0, 0.5], ["Cu", "1f", 0.5, 0.5, 0], ["Ta", "8A", 0.2522, 0.255, 0.2535], ["O", "4u", 0, 0.1876, 0.1817], ["O", "4v", 0.5, 0.2874, 0.3104], ["O", "4w", 0.3118, 0, 0.1828], ["O", "4x", 0.1948, 0.5, 0.2932], ["O", "4y", 0.3131, 0.3164, 0], ["O", "4z", 0.1873, 0.1811, 0.5]], "relaxed_in": "r²SCAN", "starting_structure": "a calculated one from the Open Quantum Materials Database"}, "ground_state": {"method": "r²SCAN", "program": "dft", "energy_above_hull_meV_per_atom": 2, "magnetic_order": "ferrimagnetic", "kind_of_order_is_decided_in_this_method": false}, "notes_on_the_results": {"notes": ["Of the 61.5 that the ions add to the mean permittivity, 14.6 comes from the vibration at 104 cm⁻¹ (kinetic energy 53% Ta, 24% Cu and 23% O), 13.1 from that at 105 cm⁻¹ (52% Ta, 29% O and 19% Cu) and 11.4 from that at 105 cm⁻¹ (53% Ta, 27% Cu and 20% O). The polar vibrations' mean frequency, weighted by what each adds and taken over inverse squares, is 123 cm⁻¹.", "The lowest optical vibration's kinetic energy is 99% Ta, and the highest one's 100% O.", "Where the gap without exact exchange is narrow or closed, as it is here, HSE06's electronic permittivity can be far off.", "The structure's symmetry forbids piezoelectricity.", "For comparison, the crystal was relaxed again and calculated wholly in PBEsol, with a U of 7 eV on Cu. Its volume there is the same. Its gap on the k-mesh is then 1.40 eV. That gives a mean electronic permittivity of 6.16 and a static one of 65.6, with the lowest vibration at 30 cm⁻¹. That relaxation, and any run in PBEsol with phonons or Berry phases, count in this record's times, but not in its values.", "The remaining notes are on the crystal's structure and ground state.", "The magnetic order is undecided, since the lowest states are too close to rank with confidence. Its opposed Cu moments are equal, as in an antiferromagnet, and it counts as ferrimagnetic only because no symmetry relates their sites.", "Without a U, the gap in r²SCAN of a compound with moments on an open d shell can be several times too narrow."]}, "run_times": {"this_property": ["r²SCAN finite-difference Γ-point phonons with their ground state (36 atoms, 54 k-points, spin-polarised): 16 min on 16 vCPUs (AMD EPYC).", "r²SCAN single point with Berry-phase polarisation, 39 runs (36 atoms, 5×5×5 k-mesh, spin-polarised): 30 s to 1.9 min each on 16 vCPUs (AMD EPYC), summing to 51 min.", "HSE06 single point (36 atoms, 3×3×3 k-mesh, spin-polarised): 82 s on 16 vCPUs (AMD EPYC).", "HSE06 DFPT permittivity and Born charges with their ground state (36 atoms, 3×3×3 k-mesh, further k-points of its own for the field's response, spin-polarised): 13 min on 32 vCPUs (AMD EPYC).", "PBEsol+U single point, 2 runs (36 atoms, 3×3×3 k-mesh, spin-polarised): 32 to 55 s each on 4 vCPUs (AMD EPYC).", "PBEsol+U single point (36 atoms, 96 k-points, spin-polarised): 27 s on 16 vCPUs (AMD EPYC).", "PBEsol+U search for the lowest filling of the orbitals (36 atoms, 8 k-points, spin-polarised, light settings): 61 s on 4 vCPUs (AMD EPYC).", "PBEsol+U relaxation (36 atoms, 3×3×3 k-mesh, spin-polarised, 5 steps): 15 s on 16 vCPUs (AMD EPYC).", "PBEsol+U single point with band energies, 2 runs (36 atoms, 96 k-points, spin-polarised): 24 s (bands at 8 k-points) and 39 s (bands at 39 k-points) on 16 vCPUs (AMD EPYC).", "PBEsol+U DFPT Γ-point phonons, permittivity and Born charges with their ground state (36 atoms, 36 k-points, further k-points of its own for the field's response, spin-polarised): 4.5 min on 16 vCPUs (AMD EPYC).", "Together these used 27 vCPU-hours."]}}